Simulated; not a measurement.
{"material": "VSi₂ on diamond(001)", "family": "contacts to diamond", "design": {"semiconductor": "diamond", "face": "(001)", "contact": "VSi2", "termination": null}, "name": "VSi₂ on diamond(001)", "semiconductor": "diamond", "semiconductor_face": "(001)", "contact": "VSi2", "contact_structure": "CrSi₂ type", "contact_space_group": "P6_222", "spin": "none, so any magnetic order is left out", "terminating_element": null, "segregated_element": null, "method": "Periodic cells of alternating semiconductor and contact, each with two interfaces and its own orientation of the contact, which takes the strain. The learned potential PET-MAD chose each cell's endings and arrangement. Our DFT code then relaxed all but the semiconductor's middle in r²SCAN (PAW, 480 eV). A barrier joins r²SCAN's Fermi level to the bulk's HSE06 band edges through the electrostatic potential in that middle, with spin–orbit coupling in the valence edge. It and the interface energy are means of the cell's two interfaces. The interface energy is against the bulk semiconductor and the strained contact, whose strain energy is the learned potential's, at the chemical potentials given, which are in the middle of any range that is left free, and against the pure element for any added atoms. That with no reservoir has each cell at the potentials that favour it least, of those that the two crystals allow. A relaxation has settled once its forces are under 0.12 eV/Å and the next step promises under 0.03 eV, or once they are under 0.35 eV/Å and two steps have gained under 0.03 eV.", "check_against_measurements": {"summary": "This method failed its comparison with measurements on such contacts. Against published hole barriers of 38 contacts on bare or terminated diamond, it was 0.62 eV off (root mean square), and 0.31 eV too high on average. The difference between two contacts or terminations was 0.66 eV off, which ties with the 0.67 eV of predicting none. Compounds and interface energies are unchecked. That comparison came before terminated faces were made to keep their order, and a rerun of most of those cases was no better. The calculated gap is 5.30 eV, against a measured 5.47 (as quoted by Baumann and Nemanich, Journal of Applied Physics 83, 2072, 1998). So these values are this method's, and aren't known to be a real contact's.", "properties": {}}, "notes": ["with one cell, the barrier is that of the arrangement found, and another search could give a different one", "every interface is clean and at 0 K; the search lets the outer 3 to 4 Å of each crystal mix, which for a reactive metal can take up most or all of the contact, as that may be only 11 Å thick", "the search is short and can miss the lowest arrangement, and the barriers have no image lowering or band bending", "the k-mesh is shifted to leave out the zone's centre, so states at a band's very edge aren't sampled; a negative barrier means that the Fermi level lies in the band, and its size is rough", "VASP supplied the band edges' small steps from the k-mesh to the true extrema, and the spin–orbit shift"], "electron_barrier_eV": 3.78, "hole_barrier_eV": 1.52, "hse06_band_gap_eV": 5.3, "interface_energy_J_per_m2": 4.47, "interface_energy_with_no_reservoir_J_per_m2": 4.86, "values_are": "means over the cells", "cells_without_a_result": 0, "barrier_standard_error_eV": 0.14, "barrier_standard_error_is": "from the 0.14 eV by which such a contact's cells usually scatter", "chemical_potentials_against_the_elements_eV": {"C": 0.0, "V": -0.7, "Si": -0.35}, "cells": [{"contact_face": "(10-10)", "contact_strains_percent": [2.6, -3.0], "area_angstrom2": 57.1, "formula": "C198Si42V25", "electron_barrier_eV": 3.78, "hole_barrier_eV": 1.52, "interface_energy_J_per_m2": 4.47, "rough_electron_barriers_at_the_semiconductors_upper_and_lower_faces_from_the_field_in_its_middle_eV": [3.88, 3.68], "k_mesh": [4, 4, 1], "largest_force_eV_per_angstrom": 0.214, "relaxation_settled": true, "thickest_mixed_layer_angstrom": 0.0, "contact_atoms": 67, "contact_atoms_over_3.6_angstrom_from_the_semiconductors": 47, "structure_from_the_learned_potential": {"lattice_angstrom": [[-7.553, 0.0, 0.0], [-2.518, -7.553, 0.0], [-2.453, 3.067, 34.878]], "species": ["Si", "Si", "Si", "Si", "Si", "Si", "V", "V", "Si", "Si", "Si", "Si", "Si", "Si", "V", "V", "V", "V", "C", "C", "C", "C", "C", "C", "C", "C", "C", "C", "C", "C", "C", "C", "C", "C", "C", "C", "C", "C", "C", "C", "C", "C", "C", "C", "C", "C", "C", "C", "C", "C", "C", "C", "C", "C", "C", "C", "C", "C", "C", "C", "C", "C", "C", "C", "C", "C", "C", "C", "C", "C", "C", "C", "C", "C", "C", "C", "C", "C", "C", "C", "C", "C", "C", "C", "C", "C", "C", "C", "C", "C", "C", "C", "C", "C", "C", "C", "C", "C", "C", "C", "C", "C", "C", "C", "C", "C", "C", "C", "C", "C", "C", "C", "C", "C", "C", "C", "C", "C", "C", "C", "C", "C", "C", "C", "C", "C", "C", "C", "C", "C", "C", "C", "C", "C", "C", "C", "C", "C", "C", "C", "C", "C", "C", "C", "C", "C", "C", "C", "C", "C", "C", "C", "C", "C", "C", "C", "C", "C", "C", "C", "C", "C", "C", "C", "C", "C", "C", "C", "C", "C", "C", "C", "C", "C", "C", "C", "C", "C", "C", "C", "C", "C", "C", "C", "C", "C", "C", "C", "C", "C", "C", "C", "C", "C", "C", "C", "C", "C", "C", "C", "C", "C", "C", "C", "C", "C", "C", "C", "C", "C", "C", "C", "C", "C", "C", "C", "V", "V", "V", "Si", "Si", "Si", "Si", "Si", "Si", "V", "V", "V", "V", "Si", "Si", "Si", "Si", "Si", "Si", "V", "V", "Si", "Si", "Si", "Si", "Si", "Si", "V", "V", "V", "V", "Si", "Si", "Si", "Si", "Si", "Si", "V", "V", "Si", "Si", "Si", "Si", "Si", "Si", "V", "V", "V", "V"], "cartesian_positions_angstrom": [[-5.034, -6.302, -14.271], [-7.553, -2.524, -14.212], [-3.626, -0.867, -13.646], [-3.924, -4.186, -13.642], [-8.666, -4.684, -13.596], [-6.436, -0.366, -13.592], [-1.259, -0.633, -13.005], [-6.292, -4.418, -13.004], [-2.329, -2.759, -12.353], [-5.224, -2.286, -12.355], [-7.364, -6.491, -12.241], [-2.705, -6.109, -12.241], [-5.035, -6.302, -11.73], [-7.551, -2.52, -11.629], [-3.672, -0.878, -11.096], [-3.882, -4.18, -11.092], [-8.722, -4.708, -10.965], [-6.387, -0.324, -10.963], [-7.601, -6.269, -9.898], [-5.034, -6.291, -9.889], [-2.48, -6.312, -9.89], [-7.555, -1.698, -9.678], [-7.555, -3.345, -9.68], [-2.513, -1.743, -9.661], [-2.516, -3.323, -9.664], [-5.046, -3.299, -9.668], [-5.046, -1.716, -9.663], [-6.309, -6.258, -9.06], [-3.768, -6.326, -9.053], [-8.812, -6.291, -8.987], [-6.293, -3.684, -8.899], [-1.265, -1.355, -8.889], [-3.778, -1.34, -8.86], [-3.786, -3.699, -8.862], [-6.301, -1.34, -8.859], [-1.262, -3.701, -8.863], [-1.254, -0.024, -8.092], [-6.304, -5.008, -8.088], [-3.782, -0.004, -8.078], [-3.78, -5.031, -8.072], [-6.305, -0.018, -8.047], [-8.813, -5.017, -8.042], [-3.774, -2.519, -7.884], [-6.303, -2.53, -7.893], [-1.256, -2.516, -7.887], [-2.514, 0.006, -7.174], [-5.049, -5.034, -7.177], [-7.561, -0.013, -7.163], [-5.043, -0.003, -7.165], [-2.519, -5.034, -7.158], [-7.552, -5.031, -7.158], [-5.043, -2.524, -7.05], [-2.516, -2.514, -7.045], [-7.554, -2.518, -7.044], [-5.047, -6.284, -6.277], [-2.523, -6.296, -6.257], [-7.547, -6.298, -6.265], [-5.04, -3.798, -6.209], [-2.515, -3.79, -6.214], [-2.522, -1.241, -6.213], [-7.562, -1.248, -6.208], [-7.557, -3.794, -6.209], [-5.034, -1.245, -6.211], [-8.806, -6.297, -5.359], [-3.792, -6.296, -5.362], [-6.295, -6.294, -5.364], [-3.772, -3.796, -5.33], [-6.301, -3.795, -5.326], [-1.265, -1.247, -5.327], [-6.299, -1.244, -5.329], [-8.817, -3.79, -5.322], [-3.777, -1.24, -5.325], [-6.292, -5.044, -4.45], [-3.776, -7.551, -4.45], [-6.297, -7.543, -4.447], [-8.811, -5.042, -4.453], [-3.775, -5.043, -4.448], [-8.814, -7.549, -4.451], [-6.296, -2.518, -4.45], [-1.257, -2.517, -4.445], [-3.774, -2.521, -4.451], [-2.518, -5.036, -3.561], [-2.518, -2.518, -3.561], [-7.553, -5.036, -3.561], [-7.553, -2.518, -3.561], [-7.553, 0.0, -3.561], [-5.036, -5.036, -3.561], [-5.036, -2.518, -3.561], [-5.036, 0.0, -3.561], [-2.518, 0.0, -3.561], [-2.518, -3.777, -2.67], [-2.518, -1.259, -2.67], [-7.553, -3.777, -2.67], [-7.553, -1.259, -2.67], [-2.518, -6.294, -2.67], [-5.036, -3.777, -2.67], [-5.036, -1.259, -2.67], [-7.553, -6.294, -2.67], [-5.036, -6.294, -2.67], [-8.812, -6.294, -1.78], [-1.259, -3.777, -1.78], [-6.294, -6.294, -1.78], [-6.294, -3.777, -1.78], [-6.294, -1.259, -1.78], [-3.777, -6.294, -1.78], [-3.777, -3.777, -1.78], [-3.777, -1.259, -1.78], [-1.259, -1.259, -1.78], [-8.812, -5.036, -0.89], [-1.259, -2.518, -0.89], [-6.294, -5.036, -0.89], [-6.294, -2.518, -0.89], [-6.294, 0.0, -0.89], [-3.777, -5.036, -0.89], [-3.777, -2.518, -0.89], [-3.777, 0.0, -0.89], [-1.259, 0.0, -0.89], [-7.553, -7.553, 0.0], [-7.553, -5.036, 0.0], [-5.036, -7.553, 0.0], [-5.036, -5.036, 0.0], [-5.036, -2.518, 0.0], [-2.518, -7.553, 0.0], [-2.518, -5.036, 0.0], [-2.518, -2.518, 0.0], [-7.553, -2.518, 0.0], [-7.553, -6.294, 0.89], [-7.553, -3.777, 0.89], [-5.036, -6.294, 0.89], [-5.036, -3.777, 0.89], [-5.036, -1.259, 0.89], [-2.518, -6.294, 0.89], [-2.518, -3.777, 0.89], [-2.518, -1.259, 0.89], [-7.553, -1.259, 0.89], [-3.777, -1.259, 1.78], [-6.294, -6.294, 1.78], [-1.259, -1.259, 1.78], [-3.777, -6.294, 1.78], [-3.777, -3.777, 1.78], [-6.294, -1.259, 1.78], [-8.812, -6.294, 1.78], [-8.812, -3.777, 1.78], [-6.294, -3.777, 1.78], [-6.294, -7.553, 2.67], [-6.294, -5.036, 2.67], [-3.777, -7.553, 2.67], [-3.777, -5.036, 2.67], [-3.777, -2.518, 2.67], [-8.812, -7.553, 2.67], [-8.812, -5.036, 2.67], [-1.259, -2.518, 2.67], [-6.294, -2.518, 2.67], [-2.518, -2.518, 3.561], [-2.518, 0.0, 3.561], [-7.553, -2.518, 3.561], [-2.518, -7.553, 3.561], [-2.518, -5.036, 3.561], [-5.036, -2.518, 3.561], [-7.553, -7.553, 3.561], [-7.553, -5.036, 3.561], [-5.036, -5.036, 3.561], [-2.515, -6.308, 4.438], [-7.551, -6.307, 4.441], [-5.036, -6.308, 4.434], [-7.554, -3.76, 4.438], [-2.522, -3.759, 4.442], [-5.034, -3.76, 4.443], [-2.512, -1.262, 4.471], [-5.041, -1.263, 4.469], [-7.558, -1.262, 4.47], [-8.813, -6.314, 5.326], [-6.296, -3.762, 5.323], [-6.29, -6.318, 5.324], [-1.26, -3.758, 5.327], [-3.777, -3.758, 5.329], [-3.777, -6.304, 5.323], [-6.298, -1.258, 5.378], [-1.258, -1.255, 5.383], [-3.778, -1.28, 5.368], [-6.294, -5.036, 6.143], [-8.819, -5.034, 6.148], [-3.785, -5.03, 6.162], [-8.824, -7.553, 6.271], [-6.298, -7.576, 6.26], [-3.773, -7.545, 6.271], [-1.269, -2.515, 6.289], [-6.287, -2.517, 6.28], [-3.778, -2.531, 6.296], [-7.552, -5.037, 6.97], [-5.049, -5.03, 6.996], [-2.522, -5.037, 6.997], [-7.562, -7.553, 7.148], [-2.517, -0.005, 7.158], [-10.075, -7.523, 7.186], [-7.55, -2.513, 7.169], [-5.03, -2.558, 7.202], [-2.526, -2.552, 7.212], [-7.552, -6.21, 7.926], [-5.04, -6.235, 7.953], [-7.55, -3.851, 7.956], [-2.53, -6.205, 7.987], [-5.052, -3.884, 8.02], [-2.53, -3.887, 8.02], [-5.035, -1.286, 8.145], [-7.557, -1.2, 8.155], [-2.508, -1.278, 8.149], [-3.792, -5.878, 8.76], [-6.289, -5.831, 8.759], [-8.819, -5.837, 8.755], [-8.799, -4.231, 8.764], [-6.312, -4.252, 8.782], [-3.797, -4.284, 8.822], [-3.762, -1.197, 9.011], [-6.296, -1.241, 9.006], [-1.253, -1.248, 9.026], [-7.564, -7.102, 9.854], [-7.49, -3.169, 10.112], [-4.997, -6.986, 10.119], [-3.898, -4.668, 10.67], [-8.73, -5.152, 10.709], [-3.678, -1.696, 10.796], [-6.38, -1.226, 10.928], [-1.257, -1.319, 11.022], [-6.228, -5.108, 11.388], [-2.612, -6.73, 12.091], [-2.271, -3.476, 12.147], [-7.277, -7.31, 12.2], [-5.186, -2.973, 12.218], [-4.917, -7.052, 12.786], [-7.518, -3.192, 12.816], [-8.56, -5.363, 13.409], [-3.89, -4.873, 13.412], [-3.515, -1.609, 13.46], [-6.42, -1.094, 13.486], [-1.193, -1.347, 14.134], [-6.227, -5.13, 14.06], [-2.648, -6.696, 14.678], [-5.162, -2.937, 14.724], [-7.278, -7.312, 14.732], [-2.253, -3.545, 14.699], [-7.487, -3.237, 15.387], [-4.956, -7.011, 15.377], [-3.508, -1.639, 16.043], [-8.549, -5.422, 16.023], [-6.427, -1.053, 16.042], [-3.908, -4.832, 16.028], [-1.193, -1.348, 16.758], [-6.228, -5.124, 16.74], [-7.302, -7.272, 17.343], [-2.272, -3.5, 17.339], [-5.146, -2.977, 17.347], [-2.635, -6.747, 17.334], [-7.488, -3.238, 18.009], [-4.969, -7.011, 18.019], [-6.428, -1.035, 18.611], [-3.906, -4.817, 18.617], [-3.506, -1.654, 18.623], [-8.547, -5.435, 18.606], [-6.222, -5.126, 19.301], [-1.192, -1.345, 19.307], [-2.266, -3.523, 19.941], [-7.294, -7.303, 19.947], [-5.155, -2.951, 19.942], [-2.646, -6.722, 19.946]]}, "structure_relaxed_in_r2scan": {"lattice_angstrom": [[-7.553, 0.0, 0.0], [-2.518, -7.553, 0.0], [-2.503, 3.097, 34.873]], "species": ["Si", "Si", "Si", "Si", "Si", "Si", "V", "V", "Si", "Si", "Si", "Si", "Si", "Si", "V", "V", "V", "V", "C", "C", "C", "C", "C", "C", "C", "C", "C", "C", "C", "C", "C", "C", "C", "C", "C", "C", "C", "C", "C", "C", "C", "C", "C", "C", "C", "C", "C", "C", "C", "C", "C", "C", "C", "C", "C", "C", "C", "C", "C", "C", "C", "C", "C", "C", "C", "C", "C", "C", "C", "C", "C", "C", "C", "C", "C", "C", "C", "C", "C", "C", "C", "C", "C", "C", "C", "C", "C", "C", "C", "C", "C", "C", "C", "C", "C", "C", "C", "C", "C", "C", "C", "C", "C", "C", "C", "C", "C", "C", "C", "C", "C", "C", "C", "C", "C", "C", "C", "C", "C", "C", "C", "C", "C", "C", "C", "C", "C", "C", "C", "C", "C", "C", "C", "C", "C", "C", "C", "C", "C", "C", "C", "C", "C", "C", "C", "C", "C", "C", "C", "C", "C", "C", "C", "C", "C", "C", "C", "C", "C", "C", "C", "C", "C", "C", "C", "C", "C", "C", "C", "C", "C", "C", "C", "C", "C", "C", "C", "C", "C", "C", "C", "C", "C", "C", "C", "C", "C", "C", "C", "C", "C", "C", "C", "C", "C", "C", "C", "C", "C", "C", "C", "C", "C", "C", "C", "C", "C", "C", "C", "C", "C", "C", "C", "C", "C", "C", "V", "V", "V", "Si", "Si", "Si", "Si", "Si", "Si", "V", "V", "V", "V", "Si", "Si", "Si", "Si", "Si", "Si", "V", "V", "Si", "Si", "Si", "Si", "Si", "Si", "V", "V", "V", "V", "Si", "Si", "Si", "Si", "Si", "Si", "V", "V", "Si", "Si", "Si", "Si", "Si", "Si", "V", "V", "V", "V"], "cartesian_positions_angstrom": [[-5.039, -6.294, -14.287], [-7.556, -2.518, -14.219], [-3.639, -0.853, -13.591], [-3.919, -4.182, -13.59], [-8.665, -4.663, -13.566], [-6.446, -0.372, -13.566], [-1.277, -0.645, -13.011], [-6.281, -4.39, -13.006], [-2.33, -2.774, -12.293], [-5.228, -2.26, -12.295], [-7.358, -6.497, -12.257], [-2.719, -6.093, -12.254], [-5.038, -6.294, -11.772], [-7.556, -2.518, -11.639], [-3.644, -0.783, -11.014], [-3.914, -4.254, -11.014], [-8.714, -4.744, -10.909], [-6.395, -0.291, -10.907], [-7.591, -6.278, -9.902], [-5.04, -6.293, -9.902], [-2.482, -6.31, -9.899], [-7.553, -1.694, -9.692], [-7.558, -3.343, -9.692], [-2.496, -1.738, -9.67], [-2.506, -3.317, -9.677], [-5.057, -3.296, -9.668], [-5.051, -1.718, -9.676], [-6.306, -6.269, -9.055], [-3.772, -6.317, -9.056], [-8.811, -6.294, -8.979], [-6.3, -3.68, -8.896], [-1.257, -1.352, -8.895], [-3.77, -1.347, -8.858], [-3.785, -3.691, -8.856], [-6.302, -1.348, -8.852], [-1.256, -3.688, -8.853], [-1.256, -0.025, -8.092], [-6.303, -5.007, -8.093], [-3.779, -0.005, -8.083], [-3.777, -5.032, -8.078], [-6.3, -0.019, -8.045], [-8.806, -5.016, -8.046], [-3.78, -2.518, -7.888], [-6.299, -2.526, -7.885], [-1.254, -2.509, -7.887], [-2.521, 0.002, -7.176], [-5.04, -5.036, -7.176], [-7.559, -0.011, -7.161], [-5.033, 0.004, -7.158], [-2.52, -5.035, -7.158], [-7.55, -5.031, -7.158], [-5.039, -2.519, -7.042], [-2.518, -2.515, -7.048], [-7.554, -2.518, -7.041], [-5.034, -6.293, -6.274], [-2.525, -6.298, -6.268], [-7.552, -6.292, -6.259], [-5.038, -3.796, -6.217], [-2.519, -3.79, -6.214], [-2.52, -1.241, -6.22], [-7.558, -1.245, -6.208], [-7.55, -3.793, -6.211], [-5.034, -1.241, -6.212], [-8.818, -6.294, -5.361], [-3.778, -6.293, -5.361], [-6.291, -6.295, -5.363], [-3.778, -3.791, -5.334], [-6.295, -3.791, -5.329], [-1.264, -1.245, -5.331], [-6.296, -1.241, -5.331], [-8.812, -3.794, -5.331], [-3.776, -1.243, -5.332], [-6.293, -5.042, -4.452], [-3.778, -7.548, -4.452], [-6.294, -7.548, -4.452], [-8.812, -5.041, -4.45], [-3.777, -5.039, -4.452], [-8.812, -7.546, -4.451], [-6.293, -2.515, -4.449], [-1.26, -2.52, -4.449], [-3.777, -2.518, -4.45], [-2.518, -5.036, -3.561], [-2.518, -2.518, -3.561], [-7.553, -5.036, -3.561], [-7.553, -2.518, -3.561], [-7.553, 0.0, -3.561], [-5.036, -5.036, -3.561], [-5.036, -2.518, -3.561], [-5.036, 0.0, -3.561], [-2.518, 0.0, -3.561], [-2.518, -3.777, -2.67], [-2.518, -1.259, -2.67], [-7.553, -3.777, -2.67], [-7.553, -1.259, -2.67], [-2.518, -6.294, -2.67], [-5.036, -3.777, -2.67], [-5.036, -1.259, -2.67], [-7.553, -6.294, -2.67], [-5.036, -6.294, -2.67], [-8.812, -6.294, -1.78], [-1.259, -3.777, -1.78], [-6.294, -6.294, -1.78], [-6.294, -3.777, -1.78], [-6.294, -1.259, -1.78], [-3.777, -6.294, -1.78], [-3.777, -3.777, -1.78], [-3.777, -1.259, -1.78], [-1.259, -1.259, -1.78], [-8.812, -5.036, -0.89], [-1.259, -2.518, -0.89], [-6.294, -5.036, -0.89], [-6.294, -2.518, -0.89], [-6.294, 0.0, -0.89], [-3.777, -5.036, -0.89], [-3.777, -2.518, -0.89], [-3.777, 0.0, -0.89], [-1.259, 0.0, -0.89], [-7.553, -7.553, 0.0], [-7.553, -5.036, 0.0], [-5.036, -7.553, 0.0], [-5.036, -5.036, 0.0], [-5.036, -2.518, 0.0], [-2.518, -7.553, 0.0], [-2.518, -5.036, 0.0], [-2.518, -2.518, 0.0], [-7.553, -2.518, 0.0], [-7.553, -6.294, 0.89], [-7.553, -3.777, 0.89], [-5.036, -6.294, 0.89], [-5.036, -3.777, 0.89], [-5.036, -1.259, 0.89], [-2.518, -6.294, 0.89], [-2.518, -3.777, 0.89], [-2.518, -1.259, 0.89], [-7.553, -1.259, 0.89], [-3.777, -1.259, 1.78], [-6.294, -6.294, 1.78], [-1.259, -1.259, 1.78], [-3.777, -6.294, 1.78], [-3.777, -3.777, 1.78], [-6.294, -1.259, 1.78], [-8.812, -6.294, 1.78], [-8.812, -3.777, 1.78], [-6.294, -3.777, 1.78], [-6.294, -7.553, 2.67], [-6.294, -5.036, 2.67], [-3.777, -7.553, 2.67], [-3.777, -5.036, 2.67], [-3.777, -2.518, 2.67], [-8.812, -7.553, 2.67], [-8.812, -5.036, 2.67], [-1.259, -2.518, 2.67], [-6.294, -2.518, 2.67], [-2.518, -2.518, 3.561], [-2.518, 0.0, 3.561], [-7.553, -2.518, 3.561], [-2.518, -7.553, 3.561], [-2.518, -5.036, 3.561], [-5.036, -2.518, 3.561], [-7.553, -7.553, 3.561], [-7.553, -5.036, 3.561], [-5.036, -5.036, 3.561], [-2.519, -6.307, 4.439], [-7.554, -6.308, 4.44], [-5.033, -6.308, 4.441], [-7.554, -3.76, 4.441], [-2.521, -3.761, 4.443], [-5.034, -3.76, 4.443], [-2.521, -1.261, 4.472], [-5.032, -1.262, 4.472], [-7.556, -1.262, 4.474], [-8.815, -6.307, 5.32], [-6.294, -3.758, 5.321], [-6.293, -6.308, 5.318], [-1.262, -3.759, 5.323], [-3.776, -3.766, 5.331], [-3.774, -6.31, 5.325], [-6.293, -1.258, 5.374], [-1.264, -1.264, 5.378], [-3.776, -1.267, 5.383], [-6.293, -5.031, 6.146], [-8.822, -5.031, 6.153], [-3.776, -5.036, 6.162], [-8.819, -7.549, 6.265], [-6.295, -7.558, 6.265], [-3.773, -7.552, 6.267], [-1.265, -2.522, 6.284], [-6.293, -2.517, 6.279], [-3.778, -2.533, 6.289], [-7.553, -5.027, 6.976], [-5.042, -5.03, 6.994], [-2.52, -5.034, 7.017], [-7.564, -7.551, 7.159], [-2.513, -0.002, 7.166], [-10.068, -7.526, 7.186], [-7.557, -2.514, 7.182], [-5.032, -2.559, 7.203], [-2.525, -2.545, 7.212], [-7.553, -6.196, 7.924], [-5.031, -6.222, 7.94], [-7.555, -3.858, 7.952], [-2.522, -6.214, 7.996], [-5.041, -3.889, 8.016], [-2.529, -3.875, 8.03], [-5.041, -1.296, 8.14], [-7.559, -1.204, 8.152], [-2.509, -1.272, 8.146], [-3.787, -5.897, 8.754], [-6.285, -5.826, 8.776], [-8.814, -5.834, 8.774], [-8.806, -4.227, 8.784], [-6.303, -4.24, 8.791], [-3.789, -4.289, 8.828], [-3.773, -1.214, 8.997], [-6.3, -1.272, 9.01], [-1.257, -1.232, 9.039], [-7.532, -7.136, 9.818], [-7.5, -3.146, 10.07], [-4.972, -6.974, 10.127], [-3.934, -4.708, 10.674], [-8.678, -5.154, 10.724], [-3.695, -1.634, 10.797], [-6.378, -1.232, 10.915], [-1.266, -1.318, 11.024], [-6.273, -5.046, 11.345], [-2.691, -6.681, 12.062], [-2.342, -3.459, 12.141], [-7.354, -7.243, 12.146], [-5.206, -2.964, 12.231], [-4.978, -7.008, 12.793], [-7.571, -3.17, 12.831], [-8.625, -5.335, 13.414], [-3.947, -4.855, 13.418], [-3.566, -1.572, 13.454], [-6.48, -1.064, 13.466], [-1.249, -1.31, 14.141], [-6.289, -5.081, 14.066], [-2.708, -6.661, 14.674], [-5.228, -2.893, 14.721], [-7.329, -7.282, 14.715], [-2.307, -3.512, 14.693], [-7.55, -3.208, 15.399], [-5.014, -6.964, 15.385], [-3.556, -1.597, 16.022], [-8.612, -5.391, 16.017], [-6.486, -1.011, 16.022], [-3.96, -4.793, 16.023], [-1.245, -1.309, 16.764], [-6.286, -5.088, 16.742], [-7.362, -7.242, 17.357], [-2.332, -3.469, 17.359], [-5.199, -2.931, 17.358], [-2.686, -6.7, 17.358], [-7.544, -3.197, 18.006], [-5.023, -6.972, 18.017], [-6.485, -0.999, 18.628], [-3.97, -4.778, 18.632], [-3.558, -1.617, 18.631], [-8.599, -5.395, 18.627], [-6.284, -5.093, 19.303], [-1.247, -1.303, 19.309], [-2.326, -3.474, 19.957], [-7.354, -7.253, 19.969], [-5.205, -2.92, 19.955], [-2.691, -6.695, 19.968]]}}], "notes_on_the_results": {"notes": ["the search could add or remove atoms at the chemical potentials given, as if from a reservoir, and the interface energy includes what that gained; had the two crystals been their only source, with pure elements left over, the same cells would give 4.86 J/m², or less if those elements reacted in turn"]}, "run_times": ["structure search with the learned potential PET-MAD (265 atoms): 1,897 s on 16 vCPUs (AMD EPYC).", "r²SCAN relaxation in our DFT code (265 atoms): 509 s on 16 vCPUs (Intel Xeon).", "r²SCAN single point in our DFT code (265 atoms): 1,290 s on 16 vCPUs (Intel Xeon)."]}